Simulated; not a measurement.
{"formula": "Cs2SrCd2Te4", "space_group": "C2/m", "property": "orbital make-up of the electronic states", "method": {"name": "r²SCAN+rVV10, with Löwdin's projections of the states", "program": "our DFT code", "known_error": "In our tests on 61 crystals, our DFT code and VASP agreed within 0.05 eV on a centre and 1 point on a share nine times in ten, but another choice of orbitals often changes a share by 10 to 60% of itself, and typically moves a centre by 0.1 eV, or by 0.3 for an early metal's d and 0.7 for a metal's p."}, "notes": ["Our DFT code projects the states on free atoms' orbitals, made orthogonal by Löwdin's method, and our own script averages over energy, so counts and shares are approximate.", "A shell's centre is the mean energy of the middle 80% of its filled states, over all its element's atoms, and its marks are the means around their 10% and 90% points. Its count includes its share of the bonds, so a formally empty shell has one too.", "In our tests against measurement (in arXiv:1505.05245 and arXiv:2007.11150), r²SCAN put the d states of Zn and Cd 1.6 to 3.2 eV too high.", "Energies are from the valence-band top, and states are counted down to −17 eV. A shell may have gaps between its marks, so its centre is a mean and needn't be a level. Weight in a distant band can pull a mark far out, and the centre too.", "The shares of the highest filled and the lowest empty state are means over any states that are degenerate with them. Those within 0.3 eV can differ, since a flatter band nearby can outweigh that state.", "The empty d shell of Sr is projected on for the shares, and not for the counts.", "The empty d shell of Cs isn't projected on, so the other atoms' shares take in part of that weight.", "The d shell of Sr is wide enough to take in part of the neighbours' states, so its weight in the filled states can be too high.", "These states are calculated without spin–orbit coupling, which would split Cs 5p and Te 5p.", "The remaining notes are on the crystal's structure and ground state.", "The gap in r²SCAN+rVV10 is typically 20 to 30% too narrow, by our tests.", "With spin–orbit coupling a gap in r²SCAN+rVV10 is usually too narrow, so it needn't be nearer the real one than the gap without."], "caution": "Some of these results are doubtful; see the notes after them.", "values": {"filled_shells": {"Cs 5p": {"electrons_per_atom": 6.0, "centre_eV": -8.51, "lower_mark_eV": -8.7, "upper_mark_eV": -8.2}, "Cd 4d": {"electrons_per_atom": 10.0, "centre_eV": -8.39, "lower_mark_eV": -8.8, "upper_mark_eV": -8.1}, "Te 5s": {"electrons_per_atom": 1.9, "centre_eV": -10.17, "lower_mark_eV": -10.9, "upper_mark_eV": -7.6}, "Te 5p": {"electrons_per_atom": 5.2, "centre_eV": -1.45, "lower_mark_eV": -3.4, "upper_mark_eV": -0.5}}, "shares_within_0.3_eV_of_the_valence_band_top_percent": {"Te 5p": 94, "Sr 4d": 2, "Cd 4d": 1, "the rest": 3}, "shares_within_0.3_eV_of_the_conduction_band_bottom_percent": {"Te 5p": 21, "Te 5s": 4, "Sr 4d": 2, "the rest": 73}, "shares_of_the_highest_filled_state_percent": {"Te 5p": 95, "Cd 4d": 1, "the rest": 5}, "shares_of_the_lowest_empty_state_percent": {"Te 5p": 17, "Te 5s": 4, "the rest": 79}}, "structure": {"cell": {"a": 17.661, "b": 4.684, "c": 8.993, "beta": 108.89}, "sites": [["Cs", "4i", 0.1274, 0, 0.5516], ["Sr", "2a", 0, 0, 0], ["Cd", "4i", 0.3302, 0, 0.0252], ["Te", "4i", 0.205, 0, 0.1768], ["Te", "4i", 0.4822, 0, 0.2443]], "relaxed_in": "r²SCAN+rVV10", "starting_structure": "a calculated one from the Alexandria database"}, "ground_state": {"method": "r²SCAN+rVV10", "program": "our DFT code", "energy_above_hull_meV_per_atom": 0, "magnetic_order": "none"}, "notes_on_the_results": {"notes": ["The highest energy at which Cs 5p holds most of the states is −8.36 eV, with no empty range between that and the next filled states.", "The rest of the states lies in shells that aren't named, such as most elements' outer s, or in no orbital, as between the atoms. At the conduction-band bottom it is so large that the named shells are a poor description. Most metals' empty p shells aren't projected on, so their neighbours' counts and shares take in part of that weight."]}, "run_times": {"this_property": ["Our DFT code, r²SCAN+rVV10 single point with density of states, 2 runs (9 atoms, 108 k-points, 1,008-point k-mesh for the density of states): 73 to 79 s each on 16 vCPUs (Intel Xeon).", "Of these, the runs added for the analysis of the shells (methods run: r²SCAN+rVV10) used 19 vCPU-minutes.", "Of these, the runs added for the analysis of the band edges (methods run: r²SCAN+rVV10) used 21 vCPU-minutes.", "A calculation may also rest on runs that weren't added for it."]}}